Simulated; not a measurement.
{"formula": "Au3In2", "space_group": "P-3m1", "property": "pair of antisites", "of": {"defect": "Au and In on each other's sites", "charge": 0}, "method": {"name": "r²SCAN supercell, relaxed in a fixed cell", "program": "dft", "known_error": "It wasn't checked against measurement; in seven tests a larger cell changed it by up to 0.34 eV, and may change it by more where the two atoms aren't neighbours or leave their sites."}, "notes": ["Two nearby atoms of unlike elements, from among Au and In, were exchanged in a supercell of 50 atoms that repeats every 9.8 Å, and all atoms were relaxed in the fixed cell.", "An element's sites are numbered in the order in which the structure lists them.", "The values leave out spin–orbit coupling."], "structure": {"cell": {"a": 4.62, "c": 5.736}, "sites": [["Au", "1a", 0, 0, 0], ["Au", "2d", "1/3", "2/3", 0.1939], ["In", "2d", "1/3", "2/3", 0.6787]], "relaxed_in": "r²SCAN", "starting_structure": "a calculated one from the Materials Project"}, "values": {"energy_to_exchange_two_nearby_atoms_eV": 0.5}, "ground_state": {"method": "r²SCAN", "program": "dft", "energy_above_hull_meV_per_atom": 7, "magnetic_order": "none"}, "notes_on_the_results": {"notes": ["The cheapest pair that stays exchanged is Au1–In (3.24 Å), whose exchange takes 0.50 eV.", "The mean distance to the atoms that were nearest to each site goes from 2.89 to 2.88 Å with In on Au1's site (6 Au, which end at 2.77 to 2.98 Å) and from 2.81 to 2.89 Å with Au on In's site (5 Au, which end at 2.84 to 3.04 Å). The distances that shorten by 0.4 Å or more, to under 3.6 Å, are 1 Au–In from 3.36 to 2.91 Å and 1 Au–Au from 3.47 to 2.98 Å.", "A learned potential (PET-OMat) gave DFT its first guesses, and found no other low minimum by pushing the atoms around this pair, leaving aside any in which it goes back. Also relaxed: Au2–In (2.96 Å), 0.31 eV higher; Au2–In (2.78 Å), 0.62 eV higher. Au2–In (2.77 Å) doesn't count, since on relaxing one of the two atoms goes back to its own site."]}, "run_times": {"this_property": ["The learned potential PET-OMat, relaxations of a supercell with an antisite pair (50 atoms, 4 defect positions): 79 s on 16 vCPUs (AMD EPYC).", "r²SCAN relaxation in a fixed cell, 6 runs (50 atoms, 3×3×3 k-mesh): from 2.2 min (6 steps) to 4.6 min (10 steps) on 16 vCPUs (AMD EPYC), summing to 18 min.", "r²SCAN single point, 3 runs: from 22 s (5 atoms, 1,400 k-points) to 6.3 min (50 atoms, 140 k-points) on 16 vCPUs (AMD EPYC), summing to 12 min.", "r²SCAN single point (5 atoms, 270 k-points): 11 s on 4 vCPUs (AMD EPYC).", "Together these used 8.4 vCPU-hours.", "Its runs, timed or not, include those on the perfect crystal."]}}